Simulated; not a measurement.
{"material": "P4₁32 Ta₃Al₂C(110) on Fm-3m YP(100)", "family": "joints between two conductors", "design": {"substrate": "YP", "film": "Ta3Al2C", "fit": 1}, "method": "One abrupt interface between two stoichiometric slabs in vacuum, at 0 K, with the film strained to the substrate. Indices are on the axes of each space group's standard setting. Each crystal was relaxed beforehand in r²SCAN+rVV10 in VASP. The learned potential PET-MAD ranked its faces and endings, and with D3 chose the arrangement, and but for magnetic metals and some other magnets set the film's thinning and inner displacements and each slab's far face, which DFT holds as they are. r²SCAN+rVV10 in our DFT code (PAW, 480 eV, dipole correction) relaxed up to 6 Å on each side of the interface, and the same atoms of each slab alone, for up to three pairs of endings. The values are those of the pair with the highest work of separation less the cost of its two cuts, which is the potential's less what the bare slabs gain in DFT.", "check_against_measurements": {"summary": "The works were compared with published values for 30 pairs. The 6 pairs of solid elements, whose values rest on estimated surface energies, were 0.27 J/m² off (root mean square), but the 24 of a metal on a carbide, nitride or boride, mostly measured as liquid drops and then raised by 28% (the median by which the solid metals' calculated surface energies exceed their liquids' measured surface tensions), were 1.3 J/m² too high on average, and their differences hardly beat predicting none (1.15 against 1.26 J/m²). The work functions of 41 faces, nearly all of elements, were 0.31 eV off, and 0.11 eV too low on average. Works between other compounds, and the distance, are unchecked. About a fifth of the library was added after this comparison: most of its magnets, ordered alloys and semimetals, every crystal of over 24 atoms, and those with Pr, Nd or a noble gas.", "properties": {"work of separation": {"bar": "missed, with an error in a change of 1.18 J/m², against a bar of 0.45 and 1.44 for predicting no change", "least_change_taken_as_resolved": "1.45 J/m²"}, "contact potential": {"bar": "missed, with an error in a change of 0.41 eV, against a bar of 0.30 and 0.82 for predicting no change", "least_change_taken_as_resolved": "0.45 eV"}}}, "warnings": ["Nothing tests how far the two crystals would react in time, or whether this interface could be grown. Other faces, endings or oxygen contents can give very different values."], "caution": "Some of these results are doubtful; see the notes after them.", "substrate": {"formula": "YP", "space_group": "Fm-3m", "lattice_lengths_A": [5.67, 5.67, 5.67], "face": "(100)", "cells_in_the_ending": 1, "outer_planes_before_relaxing": "YP, YP at 2.8 Å", "on_the_relaxed_bare_face": "each element's outermost atom lies at a depth of 0.0 Å for P and 0.1 Å for Y", "bare_work_function_eV": 4.03}, "film": {"formula": "Ta3Al2C", "space_group": "P4_132", "lattice_lengths_A": [7.043, 7.043, 7.043], "face": "(110)", "cells_in_the_ending": 1, "outer_planes_before_relaxing": "Ta₂Al₂, Al₂C at 0.8 Å, Ta₂ at 1.2 Å, Ta at 1.6 Å", "on_the_relaxed_bare_face": "each element's outermost atom lies at a depth of 0.0 Å for Al, 0.0 Å for Ta and 1.0 Å for C", "note": "The lattice lengths are the unstrained crystal's, and the bare levels the strained film's.", "bare_work_function_eV": 4.34}, "fit": "2 cells of Ta₃Al₂C(110) on 9 of YP(100), with [1-1-1] along [011], in 144.6 Å² and 234 atoms; the film is strained by +4.6% and −1.4% in the plane and −0.8% along its normal", "values": {"work_of_separation_J_per_m2": 1.9, "shortest_distance_across_A": 2.45, "contact_potential_eV": 0.31}, "standard_errors": {"work_of_separation_J_per_m2": 0.08, "contact_potential_eV": 0.14, "shortest_distance_across_A": 0.02}, "definitions": {"work_of_separation_J_per_m2": "The energy to part the interface into two relaxed slabs, with the film still strained.", "shortest_distance_across_A": "The shortest distance between an atom of the substrate and one of the film.", "contact_potential_eV": "The film's work function less the substrate's, on the bare faces that join.", "standard_errors": "Rough allowances for tied endings, a field in a slab, charge in r²SCAN's bands or a semimetal's gap on the k-mesh. They aren't statistical, and leave out the method's own error."}, "search": ["the learned potential PET-MAD, with D3's dispersion, relaxed 30 placings of 3 pairs of endings, and has a work of separation of 1.95 J/m² for this one", "YP ends, before relaxing and in one cell of its face, in YP, YP at 2.8 Å", "Ta₃Al₂C ends, before relaxing and in one cell of its face, in Ta₂Al₂, Al₂C at 0.8 Å, Ta₂ at 1.2 Å, Ta at 1.6 Å", "Ta₃Al₂C is chiral, and the search may have laid it in either hand"], "other_endings": ["in the same DFT with Ta₃Al₂C ending in Ta₂Al₂, Ta₂Al₂ at 1.0 Å, Al₂C at 1.8 Å, Ta₂ at 2.2 Å, which ranks 0.03 J/m² behind: contact potential +0.07 eV and work of separation 2.05 J/m², with a bare work function of 4.09 eV for Ta₃Al₂C and Al–P nearest across (its joined cell's furthest atom, of P, moved 0.74 Å)", "in the same DFT with Ta₃Al₂C ending in Al₂C, Ta₂ at 0.4 Å, Ta at 0.8 Å, Ta₂C₂ at 1.2 Å, which ranks 0.48 J/m² behind: contact potential +0.30 eV and work of separation 1.69 J/m², with a bare work function of 4.33 eV for Ta₃Al₂C and C–P nearest across (its joined cell's furthest atom, of P, moved 0.56 Å)", "another pair of endings ties with the first, in this ranking or in the potential's alone, so its values could have come first"], "bonding": "shortest distance across 2.45 Å (Ta–P, the film's atom first); contacts within 1.17 times their covalent radii and 0.7 Å of both atoms' shortest: Ta–P 5.5 per nm² at 2.45–2.74 Å, C–Y 0.7 per nm² at 2.46 Å, Al–P 1.4 per nm² at 2.54 Å, Al–Y 5.5 per nm² at 2.92–3.35 Å, Ta–Y 4.1 per nm² at 3.15–3.70 Å", "structure": {"cell_A": [[-12.027, 0.0, 0.0], [-4.009, -12.027, 0.0], [0.0, 0.0, 40.96]], "symbols": "Y P Y P Y P Y P Y P Y P Y P Y P Y P Y P Y P Y P Y P Y P Y P Y P Y P Y P Y P Y P Y P Y P Y P Y P Y P Y P Y P Y P Y P Y P Y P Y P Y P Y P Y P Y P Y P Y P Y P Y P Y P Y P Y P Y P Y P Ta Ta Al Al Al Al C Ta Ta Ta Ta Ta C C Ta Ta Ta Al Al C Al Al Ta Ta Ta Ta Al Al Al Al C Ta Ta Ta Ta Ta C C Ta Ta Ta Al Al C Al Al Ta Ta Ta Ta Al Al Al Al C Ta Ta Ta Ta Ta C C Ta Ta Ta Al Al C Al Al Ta Ta Ta Ta Al Al Al Al C Ta Ta Ta Ta Ta C C Ta Ta Ta Al Al C Al Al Ta Ta Ta Ta Al Al Al Al C Ta Ta Ta Ta Ta C C Ta Ta Ta Al Al C Al Al Ta Ta Ta Ta Al Al Al Al C Ta Ta Ta Ta Ta C C Ta Ta Ta Al Al C Al Al Ta Ta", "substrate_atoms": 90, "positions_from_the_learned_potential_A": [[-12.03, -8.01, 6.92], [-10.02, -6.01, 6.8], [-10.02, -6.01, 9.64], [-12.03, -8.02, 9.67], [-12.03, -8.02, 12.49], [-10.02, -6.01, 12.49], [-10.03, -6.02, 15.29], [-12.06, -8.01, 15.33], [-12.11, -7.99, 18.13], [-9.98, -6.1, 18.01], [-12.03, -4.0, 6.92], [-10.02, -2.0, 6.8], [-10.02, -2.0, 9.64], [-12.03, -4.01, 9.67], [-12.03, -4.01, 12.49], [-10.02, -2.0, 12.49], [-10.01, -2.06, 15.3], [-12.06, -4.04, 15.4], [-11.84, -4.07, 18.29], [-9.99, -2.04, 18.13], [-8.02, -8.01, 6.92], [-6.01, -6.01, 6.8], [-6.01, -6.01, 9.64], [-8.02, -8.02, 9.67], [-8.02, -8.02, 12.49], [-6.01, -6.01, 12.49], [-6.0, -6.03, 15.34], [-7.98, -8.03, 15.34], [-7.92, -8.05, 18.13], [-5.94, -5.92, 18.32], [-8.02, -4.0, 6.92], [-6.01, -2.0, 6.8], [-6.01, -2.0, 9.64], [-8.02, -4.01, 9.67], [-8.02, -4.01, 12.49], [-6.01, -2.0, 12.49], [-6.02, -1.96, 15.3], [-8.0, -4.02, 15.31], [-8.03, -3.96, 18.1], [-6.04, -1.98, 18.13], [-12.03, -12.02, 6.92], [-10.02, -10.02, 6.8], [-10.02, -10.02, 9.64], [-12.03, -12.03, 9.67], [-8.02, 0.0, 12.49], [-10.02, -10.02, 12.49], [-10.01, -10.02, 15.29], [-12.05, -12.02, 15.32], [-8.0, -0.05, 18.1], [-10.05, -9.94, 18.01], [-4.01, -8.01, 6.92], [-2.0, -6.01, 6.8], [-2.0, -6.01, 9.64], [-4.01, -8.02, 9.67], [-4.01, -8.02, 12.49], [-14.03, -6.01, 12.49], [-2.02, -6.03, 15.28], [-4.01, -8.02, 15.51], [-4.0, -8.02, 18.78], [-2.07, -5.81, 18.92], [-4.01, -4.0, 6.92], [-2.0, -2.0, 6.8], [-2.0, -2.0, 9.64], [-4.01, -4.01, 9.67], [-4.01, -4.01, 12.49], [-2.0, -2.0, 12.49], [-2.0, -2.0, 15.31], [-4.0, -4.01, 15.21], [-4.07, -3.88, 17.84], [-2.0, -2.0, 18.26], [-8.02, -12.02, 6.92], [-6.01, -10.02, 6.8], [-6.01, -10.02, 9.64], [-8.02, -12.03, 9.67], [-4.01, 0.0, 12.49], [-6.01, -10.02, 12.49], [-5.99, -10.01, 15.28], [-7.98, -12.0, 15.4], [-8.19, -11.97, 18.29], [-5.95, -10.22, 18.93], [-4.01, -12.02, 6.92], [-14.03, -10.02, 6.8], [-14.03, -10.02, 9.64], [-4.01, -12.03, 9.67], [0.0, 0.0, 12.49], [-14.03, -10.02, 12.49], [-14.04, -10.01, 15.34], [-4.02, -12.03, 15.21], [-11.95, -0.13, 17.84], [-14.09, -10.12, 18.32], [-10.65, -5.37, 34.14], [-13.38, -4.66, 34.13], [-8.82, -3.21, 34.16], [-7.18, -0.79, 34.16], [-11.36, -2.63, 33.65], [-12.67, -7.4, 33.65], [-6.0, -5.01, 33.07], [-8.0, -5.75, 32.95], [-12.02, -10.28, 32.94], [-10.01, -8.01, 32.67], [-9.31, -0.9, 32.38], [-6.7, -3.11, 32.38], [-10.05, -5.75, 32.21], [-1.94, -4.27, 32.21], [-12.01, -5.01, 31.7], [-2.67, -6.26, 31.35], [-9.33, -3.76, 31.34], [-12.39, -8.01, 31.04], [-11.64, -2.02, 31.05], [-8.0, -2.0, 31.01], [-4.76, -4.54, 30.28], [-7.24, -5.48, 30.28], [-2.0, -3.52, 30.17], [-10.0, -6.5, 30.17], [-6.65, -2.54, 29.39], [-9.37, -1.47, 29.39], [-12.78, -6.09, 29.24], [-11.25, -3.92, 29.24], [-3.22, -5.67, 28.54], [-8.79, -4.36, 28.54], [-10.02, -8.02, 28.52], [-12.02, -8.82, 28.13], [-8.01, -7.23, 28.13], [-6.0, -5.01, 27.73], [-1.35, -3.78, 27.31], [-10.65, -6.24, 27.31], [-6.01, -2.77, 27.3], [-10.0, -1.24, 27.3], [-8.01, -2.0, 26.84], [-10.66, -3.26, 26.47], [-13.37, -6.76, 26.48], [-8.35, -5.03, 26.05], [-3.65, -4.99, 26.05], [-12.02, -5.01, 26.08], [-8.78, -7.57, 25.41], [-11.25, -8.46, 25.41], [-10.0, -0.51, 25.21], [-6.01, -3.49, 25.21], [-10.65, -5.51, 24.45], [-13.38, -4.5, 24.43], [-8.78, -3.1, 24.33], [-7.24, -0.9, 24.33], [-11.23, -2.62, 23.56], [-12.8, -7.36, 23.63], [-5.99, -5.05, 23.61], [-8.01, -5.84, 23.23], [-12.01, -10.2, 23.23], [-10.01, -8.02, 22.92], [-9.42, -0.61, 22.27], [-6.6, -3.39, 22.27], [-10.04, -5.79, 22.4], [-1.96, -4.25, 22.36], [-11.99, -4.98, 21.87], [-2.62, -6.31, 21.52], [-9.34, -3.75, 21.64], [-12.28, -7.9, 21.18], [-11.64, -2.06, 21.0], [-8.0, -2.0, 21.51], [-12.78, -10.43, 20.52], [-7.25, -5.61, 20.52], [-2.21, -3.52, 20.4], [-9.86, -6.53, 20.42], [-6.64, -11.38, 34.14], [-9.37, -10.67, 34.13], [-4.81, -9.23, 34.16], [-3.17, -6.81, 34.16], [-7.35, -8.64, 33.65], [-4.65, -1.38, 33.65], [-14.02, -11.03, 33.07], [-4.0, -11.77, 32.95], [-4.0, -4.27, 32.94], [-1.99, -2.0, 32.67], [-5.3, -6.91, 32.38], [-14.72, -9.12, 32.38], [-6.04, -11.76, 32.21], [-9.96, -10.28, 32.21], [-8.0, -11.03, 31.7], [-6.68, -0.24, 31.35], [-5.32, -9.77, 31.34], [-4.38, -1.99, 31.04], [-7.63, -8.03, 31.05], [-3.99, -8.01, 31.01], [-12.78, -10.55, 30.28], [-15.26, -11.49, 30.28], [-10.02, -9.53, 30.17], [-1.98, -0.49, 30.17], [-14.67, -8.56, 29.39], [-5.36, -7.48, 29.39], [-4.77, -0.08, 29.24], [-7.24, -9.94, 29.24], [-11.23, -11.68, 28.54], [-4.78, -10.37, 28.54], [-2.0, -2.0, 28.52], [-4.0, -2.8, 28.13], [-12.02, -1.21, 28.13], [-14.02, -11.02, 27.73], [-9.37, -9.79, 27.31], [-2.63, -0.23, 27.31], [-14.03, -8.78, 27.3], [-6.0, -7.26, 27.3], [-4.0, -8.02, 26.84], [-6.65, -9.28, 26.47], [-5.36, -0.74, 26.48], [-4.35, -11.05, 26.05], [-11.67, -11.0, 26.05], [-8.01, -11.02, 26.08], [-0.76, -1.56, 25.38], [-3.23, -2.45, 25.38], [-5.99, -6.54, 25.23], [-14.03, -9.49, 25.24], [-6.65, -11.54, 24.43], [-9.38, -10.53, 24.45], [-4.76, -9.11, 24.31], [-3.23, -6.92, 24.31], [-7.22, -8.67, 23.63], [-4.78, -1.39, 23.56], [-14.04, -10.98, 23.62], [-4.03, -11.8, 23.22], [-3.97, -4.24, 23.23], [-2.0, -2.0, 22.83], [-5.36, -6.78, 22.33], [-14.67, -9.26, 22.33], [-6.04, -11.79, 22.36], [-9.99, -10.25, 22.4], [-8.04, -11.05, 21.87], [-6.67, -0.26, 21.65], [-5.38, -9.72, 21.53], [-4.37, -1.95, 20.99], [-7.74, -8.14, 21.18], [-4.0, -8.02, 21.18], [-4.78, -4.66, 20.57], [-15.24, -11.38, 20.57], [-10.17, -9.49, 20.42], [-1.78, -0.47, 20.4]], "relaxed_positions_A": [[-12.03, -8.01, 6.92], [-10.02, -6.01, 6.8], [-10.02, -6.01, 9.64], [-12.03, -8.02, 9.67], [-12.03, -8.02, 12.49], [-10.02, -6.01, 12.49], [-10.02, -6.02, 15.28], [-12.07, -8.0, 15.33], [-12.09, -7.98, 18.1], [-9.97, -6.09, 18.0], [-12.03, -4.0, 6.92], [-10.02, -2.0, 6.8], [-10.02, -2.0, 9.64], [-12.03, -4.01, 9.67], [-12.03, -4.01, 12.49], [-10.02, -2.0, 12.49], [-10.01, -2.05, 15.29], [-12.06, -4.04, 15.39], [-11.85, -4.08, 18.25], [-10.0, -2.05, 18.21], [-8.02, -8.01, 6.92], [-6.01, -6.01, 6.8], [-6.01, -6.01, 9.64], [-8.02, -8.02, 9.67], [-8.02, -8.02, 12.49], [-6.01, -6.01, 12.49], [-6.01, -6.03, 15.33], [-7.98, -8.03, 15.33], [-7.95, -8.05, 18.1], [-5.96, -5.9, 18.36], [-8.02, -4.0, 6.92], [-6.01, -2.0, 6.8], [-6.01, -2.0, 9.64], [-8.02, -4.01, 9.67], [-8.02, -4.01, 12.49], [-6.01, -2.0, 12.49], [-6.02, -1.96, 15.29], [-8.0, -4.01, 15.32], [-8.02, -3.95, 18.09], [-6.03, -1.96, 18.2], [-12.03, -12.02, 6.92], [-10.02, -10.02, 6.8], [-10.02, -10.02, 9.64], [-12.03, -12.03, 9.67], [-8.02, 0.0, 12.49], [-10.02, -10.02, 12.49], [-10.02, -10.02, 15.28], [-12.04, -12.02, 15.32], [-8.01, -0.06, 18.09], [-10.07, -9.95, 18.0], [-4.01, -8.01, 6.92], [-2.0, -6.01, 6.8], [-2.0, -6.01, 9.64], [-4.01, -8.02, 9.67], [-4.01, -8.02, 12.49], [-14.03, -6.01, 12.49], [-2.02, -6.03, 15.28], [-4.01, -8.02, 15.53], [-4.01, -8.02, 18.71], [-2.07, -5.82, 18.88], [-4.01, -4.0, 6.92], [-2.0, -2.0, 6.8], [-2.0, -2.0, 9.64], [-4.01, -4.01, 9.67], [-4.01, -4.01, 12.49], [-2.0, -2.0, 12.49], [-2.0, -2.0, 15.3], [-4.0, -4.01, 15.23], [-4.07, -3.87, 17.86], [-2.0, -2.0, 18.25], [-8.02, -12.02, 6.92], [-6.01, -10.02, 6.8], [-6.01, -10.02, 9.64], [-8.02, -12.03, 9.67], [-4.01, 0.0, 12.49], [-6.01, -10.02, 12.49], [-5.99, -10.01, 15.28], [-7.99, -11.99, 15.39], [-8.19, -11.96, 18.25], [-5.94, -10.22, 18.88], [-4.01, -12.02, 6.92], [-14.03, -10.02, 6.8], [-14.03, -10.02, 9.64], [-4.01, -12.03, 9.67], [0.0, 0.0, 12.49], [-14.03, -10.02, 12.49], [-14.03, -10.0, 15.33], [-4.01, -12.02, 15.23], [-11.96, -0.14, 17.86], [-14.08, -10.14, 18.36], [-10.65, -5.37, 34.13], [-13.38, -4.66, 34.13], [-8.83, -3.21, 34.16], [-7.18, -0.79, 34.16], [-11.36, -2.63, 33.64], [-12.67, -7.4, 33.64], [-6.0, -5.01, 33.06], [-8.01, -5.75, 32.94], [-12.02, -10.28, 32.94], [-10.01, -8.01, 32.67], [-9.32, -0.9, 32.38], [-6.7, -3.11, 32.37], [-10.06, -5.75, 32.21], [-1.95, -4.27, 32.21], [-12.02, -5.01, 31.69], [-2.68, -6.26, 31.35], [-9.33, -3.76, 31.34], [-12.4, -8.01, 31.04], [-11.64, -2.02, 31.05], [-8.01, -2.0, 31.01], [-4.77, -4.54, 30.28], [-7.24, -5.48, 30.28], [-2.01, -3.52, 30.16], [-10.0, -6.5, 30.17], [-6.65, -2.54, 29.39], [-9.37, -1.47, 29.39], [-12.79, -6.09, 29.24], [-11.25, -3.92, 29.24], [-3.22, -5.67, 28.54], [-8.79, -4.36, 28.53], [-10.02, -8.02, 28.52], [-12.02, -8.82, 28.13], [-8.02, -7.23, 28.13], [-6.01, -5.01, 27.73], [-1.36, -3.78, 27.31], [-10.66, -6.24, 27.31], [-6.01, -2.77, 27.29], [-10.01, -1.24, 27.29], [-8.01, -2.0, 26.84], [-10.66, -3.26, 26.47], [-13.38, -6.76, 26.47], [-8.36, -5.03, 26.04], [-3.66, -4.99, 26.05], [-12.02, -5.01, 26.08], [-8.78, -7.57, 25.4], [-11.25, -8.46, 25.4], [-10.0, -0.51, 25.2], [-6.02, -3.49, 25.2], [-10.66, -5.49, 24.44], [-13.37, -4.51, 24.41], [-8.78, -3.1, 24.29], [-7.25, -0.9, 24.29], [-11.24, -2.62, 23.52], [-12.81, -7.35, 23.61], [-6.0, -5.05, 23.6], [-8.02, -5.82, 23.2], [-12.01, -10.21, 23.2], [-10.02, -8.02, 22.91], [-9.43, -0.66, 22.28], [-6.59, -3.35, 22.28], [-10.04, -5.76, 22.39], [-1.96, -4.25, 22.35], [-11.99, -5.01, 21.83], [-2.63, -6.32, 21.49], [-9.34, -3.75, 21.6], [-12.28, -7.89, 21.17], [-11.61, -2.08, 20.93], [-8.01, -2.0, 21.45], [-12.78, -10.43, 20.52], [-7.25, -5.6, 20.52], [-2.21, -3.53, 20.38], [-9.89, -6.53, 20.41], [-6.64, -11.38, 34.13], [-9.37, -10.67, 34.13], [-4.82, -9.23, 34.16], [-3.17, -6.81, 34.16], [-7.35, -8.64, 33.64], [-4.65, -1.38, 33.64], [-14.02, -11.03, 33.06], [-4.0, -11.77, 32.94], [-4.0, -4.27, 32.94], [-1.99, -2.0, 32.67], [-5.31, -6.91, 32.38], [-14.72, -9.12, 32.37], [-6.05, -11.76, 32.21], [-9.97, -10.28, 32.21], [-8.01, -11.03, 31.69], [-6.68, -0.24, 31.35], [-5.32, -9.77, 31.34], [-4.38, -1.99, 31.04], [-7.63, -8.03, 31.05], [-4.0, -8.01, 31.01], [-12.79, -10.55, 30.28], [-15.26, -11.49, 30.28], [-10.03, -9.53, 30.16], [-1.98, -0.49, 30.17], [-14.67, -8.56, 29.39], [-5.36, -7.48, 29.39], [-4.77, -0.08, 29.24], [-7.24, -9.94, 29.24], [-11.24, -11.68, 28.54], [-4.79, -10.37, 28.53], [-2.0, -2.0, 28.52], [-4.0, -2.8, 28.13], [-12.03, -1.21, 28.13], [-14.03, -11.02, 27.73], [-9.37, -9.79, 27.31], [-2.64, -0.23, 27.31], [-14.03, -8.78, 27.29], [-6.0, -7.26, 27.29], [-4.0, -8.02, 26.84], [-6.66, -9.28, 26.47], [-5.36, -0.74, 26.47], [-4.35, -11.05, 26.04], [-11.67, -11.0, 26.05], [-8.01, -11.02, 26.08], [-0.76, -1.57, 25.36], [-3.24, -2.44, 25.36], [-5.99, -6.55, 25.22], [-14.04, -9.49, 25.22], [-6.66, -11.52, 24.41], [-9.38, -10.54, 24.44], [-4.77, -9.11, 24.29], [-3.23, -6.92, 24.3], [-7.22, -8.68, 23.61], [-4.79, -1.39, 23.53], [-14.03, -10.98, 23.6], [-4.03, -11.77, 23.22], [-3.98, -4.27, 23.22], [-2.0, -2.0, 22.8], [-5.36, -6.78, 22.32], [-14.67, -9.25, 22.32], [-6.04, -11.79, 22.34], [-9.99, -10.27, 22.4], [-8.05, -11.03, 21.83], [-6.68, -0.26, 21.6], [-5.37, -9.72, 21.49], [-4.41, -1.92, 20.94], [-7.76, -8.15, 21.17], [-4.0, -8.02, 21.17], [-4.79, -4.65, 20.58], [-15.24, -11.39, 20.57], [-10.15, -9.51, 20.41], [-1.79, -0.48, 20.38]], "largest_force_eV_per_A": 0.024}, "notes_on_the_results": {"warnings": ["YP has few states at its Fermi level, which its faces, strain or doping can therefore move, and it's calculated without spin–orbit coupling. On this k-mesh its slab shows a gap of 0.13 eV, within which that level is unsure, and the standard errors allow half of it."]}, "run_times": ["structure search with the learned potential PET-MAD and D3 (234 atoms): 298 s on 16 vCPUs (AMD EPYC).", "r²SCAN+rVV10 relaxation of a slab in our DFT code, 7 runs (90 to 234 atoms): 33 to 1,952 s each on 16 vCPUs (AMD EPYC, Intel Xeon).", "r²SCAN+rVV10 single point of a slab in our DFT code, 3 runs (234 atoms): 347 to 466 s each on 60 vCPUs (AMD EPYC, Intel Xeon).", "r²SCAN+rVV10 single point of a slab in our DFT code, 4 runs (90 to 144 atoms): 91 to 397 s each on 16 vCPUs (Intel Xeon)."]}